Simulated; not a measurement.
{"formula": "FrRb2Br3", "space_group": "P-3m1", "property": "refractive index and optical absorption", "method": {"name": "r²SCAN+rVV10 by independent particles, moved to HSE06's gap, without excitons, local fields, phonons or spin–orbit coupling", "program": "dft", "known_error": "In our tests on 54 crystals with direct gaps over 1.2 eV, it missed the refractive index measured below the gap by 3% on average, while Abbe numbers were about a quarter too high, and absorption near the edge was often only half the measured."}, "notes": ["The onsets rest on HSE06's gap, which is too narrow in such halides, and leave out excitons, which lower a real edge and so take back part of that error. In our tests on five, that gap lay from 1.5 eV under the measured edge of absorption to 0.3 above it.", "The remaining notes are on the crystal's structure and ground state.", "Rough estimates, from structures that learned potentials relaxed, put some other structures of this formula higher, and DFT didn't calculate them.", "Nearly all the compounds of Fr from which the hull is built are copies of like elements' compounds, so a missing competing phase is likelier than usual.", "The gap of a halide in r²SCAN+rVV10 is typically 25 to 35% too narrow, by our tests.", "With spin–orbit coupling a gap in r²SCAN+rVV10 is usually too narrow, so it needn't be nearer the real one than the gap without."], "caution": "Some of these results are doubtful; see the notes after them.", "structure": {"cell": {"a": 4.935, "c": 12.275}, "sites": [["Fr", "1a", 0, 0, 0], ["Rb", "2d", "1/3", "2/3", 0.3431], ["Br", "1b", 0, 0, 0.5], ["Br", "2d", "1/3", "2/3", 0.8135]], "relaxed_in": "r²SCAN+rVV10", "starting_structure": "a guess, made by putting other elements into another crystal's structure, with its cell estimated from like compounds, by learned potentials and a fit to DFT's volumes"}, "values": {"refractive_index_at_long_wavelengths": 1.62, "electronic_permittivity": 2.64, "refractive_index_at_589_nm": 1.65, "birefringence_at_long_wavelengths": 0.003, "birefringence_at_589_nm": 0.004, "abbe_number": 38, "onset_of_direct_absorption_at_1_per_μm_eV": 5.31, "onset_above_band_gap_eV": 0.03, "onset_of_direct_absorption_at_10_per_μm_eV": 6.3, "direct_absorption_at_589_nm_per_μm": 0, "efficiency_of_an_ideal_solar_cell_0.5_μm_thick_by_direct_absorption_percent": 0.0}, "ground_state": {"method": "r²SCAN+rVV10", "program": "dft", "energy_above_hull_meV_per_atom": 24, "magnetic_order": "none"}, "notes_on_the_results": {"notes": ["Every transition is moved up by 0.68 eV, which makes the least direct gap 5.28 eV, as in HSE06. That is also its band gap.", "The transition across r²SCAN+rVV10's least direct gap, at Γ, is allowed: its Kane energy 2|p|²/m is 6.39 eV, as a mean over polarisations (6.1 across c and 6.9 along c). That is summed over the 3 transitions within about 0.03 eV of the lowest.", "The polarisations' onsets lie close together: their spread, from where one reaches 1 per μm to where all do, is 0.03 eV.", "Up to 12 eV, the mean ε₂, smoothed by 0.1 eV, has peaks of 3.8 at 8.2 eV and 3.8 at 10.1 eV.", "Spin–orbit coupling, which is left out, narrows the least direct gap by 0.19 eV, and may move the onsets by as much."]}, "run_times": {"this_property": ["HSE06 single point with band energies (6 atoms, 36 k-points, bands at 3 k-points): 13 s on 16 vCPUs (Intel Xeon).", "r²SCAN+rVV10 single point with independent-particle optics, 2 runs (6 atoms, 72 k-points): 26 s (1 k-point for the optics, 23 empty bands) and 3.6 min (44 empty bands, k·p interpolation between the k-points) on 4 vCPUs (Intel Xeon).", "Together these used 19 vCPU-minutes."]}}